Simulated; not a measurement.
{"film": "hydrogenated amorphous silicon carbide (SiC:H) with 42% H", "guest": "Sr", "method": "Plane-wave PAW DFT in our DFT code, at Γ, in fixed periodic cells with one added atom of the guest. Many starts were proposed by a learned potential, and r²SCAN found every structure here, with a cutoff of 330 eV, coarse grids and a held total spin. Energies are single points at those structures, with a free spin and the program's search for lower electronic states, in r²SCAN, r²SCAN+rVV10 and PBEsol at 570 eV, and in HSE06 and DD-PBE0 at 510 eV. (The cutoffs are smooth, and the program's warnings quote their upper ends, 10% higher.) Another method may prefer another site, spin or path than r²SCAN's. DD-PBE0 is PBE0 with 1/ε∞ of exact exchange, here 0.24. A full shell with a wide gap was tested for a magnetic state only in r²SCAN. There is no spin–orbit coupling, and no thermal or zero-point term. A cell's highest filled and lowest empty Kohn–Sham levels are given where they lie at the guest, shifted for its images, which can put them outside the gap.", "cells": "The film is modelled by 5 periodic cells, with no surface, which were chosen from 12 for a low energy and a wide gap. Each was built from chosen groups, with no dangling bond, by Wooten, Winer and Weaire's bond switching on our own rough springs, at a chosen 1.95 g/cm³, so its chemistry is assumed, and a deposited film has more defects. The learned potential PET-MAD-S 1.6 then relaxed each, with or without a brief anneal, and kept whichever of 70 or more local disturbances lowered it, and r²SCAN+rVV10 relaxed it to zero stress. This record uses 3 of them.", "check_against_measurements": "We found no measured energy of solution or charge level to check these against. Ten ions' bonds in silica, two silicate glasses and As₂Se₃ were a mean of 3.7% from those in X-ray absorption, and mostly too long, which missed our mark of 3%. The measured ions have compensating charges nearby, which these lack, and six are in a glass of another composition.", "known_errors": "Cells scatter by a median 0.14 eV, and in 10 trials another seed's first search moved the stablest energy by a mean of 0.15 eV (each about 6% of a typical one), and at worst by 0.65 eV. In cells four times as large, 9 energies at charge +1 moved by a mean of 0.02 eV (about 1%), 16 at +2 by 0.10 eV (2%), and 10 at higher charges by 0.25 eV (5%), and at worst by 0.53 eV. About a tenth of charged sites have a potential that is centred away from the guest, and can be further off. VASP's r²SCAN, at the same structures, differed from 21 energies of solution by a mean of 0.04 eV (1.5%). A search twice as hard found a site over 0.1 eV lower for 16 of 81 charges, and ended that much higher for 3. Real films have rarer and deeper sites, and other defects, than a few small cells do, and their density may differ.", "film_alone": {"atoms_in_a_cell": {"Si": 40, "C": 44, "H": 60}, "density_g_per_cm3": 1.98, "r²SCAN_permittivity_at_Γ_as_a_median_of_three_cells": {"static": 5.76, "optical": 4.25}, "gap_at_Γ_eV": {"r²SCAN": 3.09, "r²SCAN+rVV10": 3.06, "PBEsol": 2.67, "HSE06": 3.7, "DD-PBE0": 4.37}}, "definitions": "An energy of solution is that of moving one atom from its own crystal (fcc Sr, relaxed in each semilocal method on a dense mesh), or from the vacuum, to the lowest site found in a cell. Any electrons go to or from the middle of that method's gap. A real contact sets another Fermi level, and each eV higher adds the charge × 1 eV, so a negative energy needn't mean that the metal dissolves. A charge is the whole cell's, and needn't be the guest's oxidation state. Its images are corrected by Kumagai and Oba's scheme. Charges from 0 to +2 were tried. A learned potential relaxed over 100 starts in a cell, in its voids and its bonds, and at each charge r²SCAN relaxed the lowest few and some others. The guest replaces no atom, so a slow reaction with the film could end lower. A charge has values only if r²SCAN leaves no loose electron, hole or spin in the film in at least half of the cells, though the film's own bonds may take up or give a pair of electrons. A level under 0 or over the gap lies in a band. Two of the film's atoms count as bonded up to 0.33 Å over their covalent radii's sum, unless both are Si, Ge, B or P and they share two or more N, O or C neighbours. A bond is listed as broken or made only if their distance also changes by over 0.5 Å, and a metal's contacts with metals, Si or Ge aren't listed.", "stablest_charge_at_mid-gap": {"r²SCAN": "0", "r²SCAN+rVV10": "0", "PBEsol": "0", "HSE06": "0", "DD-PBE0": "0"}, "its_mean_energy_of_solution_eV": {"from_its_crystal": {"r²SCAN": -0.41, "r²SCAN+rVV10": -0.63, "PBEsol": -0.2}, "from_the_free_atom": {"r²SCAN": -2.24, "r²SCAN+rVV10": -2.61, "PBEsol": -2.01, "HSE06": -1.56, "DD-PBE0": -1.58}}, "mean_charge_levels_over_the_valence_edge_eV": {"r²SCAN": {"+2/0": 0.95}, "r²SCAN+rVV10": {"+2/0": 0.95}, "PBEsol": {"+2/0": 0.92}, "HSE06": {"+2/0": 1.42}, "DD-PBE0": {"+2/0": 1.75}}, "methods_agree_on": {"the_stablest_charge": true, "the_sign_from_its_crystal": true, "the_sign_from_the_free_atom": true}, "by_charge": {"0": {"mean_from_its_crystal_eV": {"r²SCAN": -0.41, "r²SCAN+rVV10": -0.63, "PBEsol": -0.2}, "mean_from_the_free_atom_eV": {"r²SCAN": -2.24, "r²SCAN+rVV10": -2.61, "PBEsol": -2.01, "HSE06": -1.56, "DD-PBE0": -1.58}, "r²SCAN_lowest_sites": {"cell 1": {"from_its_crystal_eV": -0.56, "film's_bonds_changed": {"broken": {"Si–C": 2}, "made": {"Si–Si": 1}}, "neighbours_Å": "C 2.52, H 2.57, H 2.63, C 2.66, H 2.69, H 2.76", "cell's_moment_μB": 0, "highest_filled_level": {"over_the_film's_valence_edge_eV": 0.44, "share_on_the_guest": 0.07}, "atoms_within_3.6_Å_of_the_guest_xyz": "C 1.65 1.64 0.97; H -0.32 -2.53 0.36; H -2.46 0.88 -0.33; C 0.37 -0.96 2.46; H 0.54 -0.12 -2.63; H 0.63 2.03 -1.76; H 1.46 -0.92 2.34; H 1.82 2.32 0.12; H 2.65 0.67 -1.17; H 2.97 -0.67 0.38; Si -0.02 -2.62 1.88; H -1.49 1.84 2.21; H -1.78 -1.01 -2.53; H -2.29 0.28 2.42; Si 3.14 0.62 1.16; H 2.26 -2.73 -0.36; C -1.74 1.07 2.95"}, "cell 2": {"from_its_crystal_eV": -0.33, "film's_bonds_changed": {"broken": {"Si–C": 3}, "made": {"Si–C": 1}}, "neighbours_Å": "C 2.47, H 2.48, H 2.54, H 2.65, H 2.68, C 2.73, H 2.82, H 2.86", "cell's_moment_μB": 0, "atoms_within_3.6_Å_of_the_guest_xyz": "C -0.46 2.08 1.25; H -1.31 2.03 0.56; H 0.29 -2.22 1.20; H -1.39 0.44 -2.22; H -1.64 -2.11 -0.25; C -2.71 0.20 0.25; H 2.41 1.46 -0.20; H -0.79 2.15 -1.71; H 1.37 -1.13 -2.36; Si -2.71 -1.19 -0.85; C -1.81 -0.54 -2.47; H -0.97 -1.20 -2.74; H 2.17 -2.14 -1.14; H 2.47 -1.02 2.08; H -0.46 -0.30 3.35; H 1.66 0.71 -2.96; C 0.97 -3.02 1.52; C 2.27 -1.73 -2.15"}, "cell 3": {"from_its_crystal_eV": -0.35, "film's_bonds_changed": {"broken": {"Si–C": 2, "C–H": 1}, "made": {"Si–C": 1, "Si–H": 1}}, "neighbours_Å": "H 2.51, H 2.54, H 2.57, H 2.59, C 2.59, H 2.67, H 2.74, H 2.85", "cell's_moment_μB": 0, "atoms_within_3.6_Å_of_the_guest_xyz": "H 1.63 -1.50 -1.19; H -1.38 1.37 1.63; H -2.15 0.19 -1.39; H -0.47 -0.99 -2.34; C 0.55 2.24 -1.18; H 1.52 1.46 1.63; H -2.36 1.39 0.15; C -1.77 2.02 0.83; H 1.54 -1.08 2.13; H 1.60 2.41 -0.92; H 0.36 0.21 3.10; C 1.52 -2.58 -1.05; Si -0.55 3.17 -0.03; H 2.97 -0.87 1.09; Si -1.93 -0.68 -2.61; C 2.41 -1.59 1.71; Si 0.97 1.58 3.05"}}}, "+2": {"mean_from_its_crystal_eV": {"r²SCAN": 0.79, "r²SCAN+rVV10": 0.54, "PBEsol": 0.63}, "mean_from_the_free_atom_eV": {"r²SCAN": -1.04, "r²SCAN+rVV10": -1.43, "PBEsol": -1.18, "HSE06": -0.7, "DD-PBE0": -0.71}, "r²SCAN_lowest_sites": {"cell 1": {"from_its_crystal_eV": 0.7, "charge_correction_in_that_eV": 1.25, "film's_bonds_changed": "none", "neighbours_Å": "H 2.38, H 2.53, H 2.55, H 2.74, C 2.77, C 2.78, Si 3.12", "cell's_moment_μB": 0, "atoms_within_3.6_Å_of_the_guest_xyz": "H 1.21 1.26 -1.63; H -1.29 1.58 -1.50; H 0.44 -1.83 -1.73; H 1.00 -2.14 1.39; C -1.71 0.04 2.18; C -2.25 -1.56 -0.50; H -0.65 2.87 -0.16; C -0.03 -2.44 1.67; C -1.52 1.02 -2.42; Si -0.94 -2.98 0.05; H 1.78 -0.86 -2.49; H 0.94 2.99 0.59; Si -2.96 -0.68 1.00; C 0.11 -2.85 -1.46; Si -0.54 -1.15 3.04; Si -2.37 -0.67 -2.27; C 0.34 3.33 -0.27; H 0.90 2.05 2.65; Si 1.18 2.73 -1.93; H 3.32 -0.02 -1.32"}, "cell 2": {"from_its_crystal_eV": 0.74, "charge_correction_in_that_eV": 1.26, "film's_bonds_changed": "none", "neighbours_Å": "H 2.29, H 2.35, H 2.39, H 2.55, H 2.60, H 2.68, H 2.73, H 2.74, C 3.03", "cell's_moment_μB": 0, "atoms_within_3.6_Å_of_the_guest_xyz": "H 1.14 -1.74 0.96; H -2.05 0.82 -0.82; H -0.38 0.18 -2.36; H 1.69 1.52 1.16; H 0.09 2.40 0.98; H -0.29 -2.54 -0.80; H 2.22 1.33 -0.88; H -0.23 -0.82 2.61; C 1.99 0.80 1.93; Si -2.22 1.87 0.29; Si 2.33 -1.01 1.56; C -0.68 2.90 0.39; C 0.26 -2.46 -1.74; C -2.24 0.83 1.87; H -2.00 -2.26 -0.35; H 1.32 -2.32 -1.48; Si -0.31 -1.19 -3.01; H 1.39 0.96 2.82; H -0.25 3.27 -0.54; Si -1.08 0.22 3.27; C -2.67 -2.34 0.50"}, "cell 3": {"from_its_crystal_eV": 0.92, "charge_correction_in_that_eV": 1.31, "film's_bonds_changed": "none", "neighbours_Å": "H 2.39, H 2.50, H 2.67, H 2.68, Si 3.27", "cell's_moment_μB": 0, "atoms_within_3.6_Å_of_the_guest_xyz": "H 0.80 1.69 -1.48; H -2.25 0.40 -1.03; H -1.59 1.29 1.71; H -1.43 1.84 -1.33; C -2.48 -0.65 -0.79; H 0.56 -2.30 -1.63; H 0.45 -0.90 -2.75; H 1.25 -0.30 2.66; H 1.13 -2.79 0.10; H 0.15 2.78 1.16; C -0.01 -1.85 -2.45; Si -2.84 -1.07 1.04; Si -1.15 -1.14 2.83; C 0.37 -0.11 3.28; Si -1.89 -1.73 -2.26; C -0.13 3.43 0.32; H 0.19 0.97 3.33; Si 1.20 3.12 -1.05; Si -1.77 3.07 -0.52; H 0.46 -2.81 2.19; H 2.62 2.36 0.68"}}}}, "charges_with_no_value": {"+1": "In r²SCAN much of the spin lies in the film, away from the guest, in most or all of the cells."}, "doubts": ["Some of these results are doubtful; see the notes after them."], "notes_on_the_results": {"doubts": ["No lower charge than the stablest was tried."]}, "run_times": ["the guest's starting places, by geometry alone, 3 runs: 40 to 47 s each on 4 vCPUs (Intel Xeon).", "relaxations with a learned potential, and not DFT, 18 runs (145 atoms): 6 to 33 s each on one shared H100.", "relaxations at each charge, in r²SCAN at the searches' cutoff, in our DFT code, 3 runs (145 atoms): 1,006 to 2,810 s each on 8 vCPUs (Intel Xeon).", "single points in r²SCAN, then r²SCAN+rVV10, then PBEsol, with the search for lower states, in our DFT code, 12 runs (144 to 145 atoms): 31 to 218 s each on 8 vCPUs (AMD EPYC, AMD EPYC 9755).", "single points in HSE06, then DD-PBE0, with the search for lower states, in our DFT code, 3 runs (144 atoms): 13 to 19 s each on one H200.", "relaxations at each charge, in r²SCAN at the searches' cutoff, in our DFT code, 2 runs (145 atoms): 106 to 125 s each on 4 vCPUs (AMD EPYC, AMD EPYC 9755).", "single points in HSE06, then DD-PBE0, with the search for lower states, in our DFT code, 9 runs (145 atoms): 13 to 28 s each on one H100.", "relaxations of the film with the guest taken out, in r²SCAN at the searches' cutoff, in our DFT code, 3 runs (144 atoms): 188 to 263 s each on 4 vCPUs (AMD EPYC 9755).", "single points in r²SCAN, with the search for lower states, in our DFT code, 3 runs (144 atoms): 66 to 124 s each on 8 vCPUs (AMD EPYC 9755).", "the free atom in r²SCAN, in our DFT code (1 atoms): 42 s on 8 vCPUs (AMD EPYC).", "the free atom in r²SCAN+rVV10, in our DFT code (1 atoms): 44 s on 8 vCPUs (AMD EPYC).", "the free atom in PBEsol, in our DFT code (1 atoms): 8 s on 8 vCPUs (AMD EPYC).", "the free atom in HSE06, in our DFT code (1 atoms): 36 s on 8 vCPUs (AMD EPYC).", "the free atom in DD-PBE0, in our DFT code (1 atoms): 47 s on 8 vCPUs (AMD EPYC).", "the guest's own crystal, relaxed in r²SCAN, in our DFT code (1 atoms): 41 s on 8 vCPUs (AMD EPYC).", "the guest's own crystal, relaxed in r²SCAN+rVV10, in our DFT code (1 atoms): 44 s on 8 vCPUs (AMD EPYC).", "the guest's own crystal, relaxed in PBEsol, in our DFT code (1 atoms): 12 s on 8 vCPUs (AMD EPYC)."]}